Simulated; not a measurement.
{"formula": "Pd8AuSn6", "space_group": "R-3", "property": "optical response and colour of a metal", "method": {"name": "r²SCAN", "program": "dft", "known_error": "In our tests on 21 metals, its reflectance near 633 nm missed the measured one by 4 percentage points in the median, but by 19 to 28 in copper, TiN and AuAl₂, and in an earlier test by 38 in VN."}, "notes": ["The spectrum is that of independent particles, without local fields or spin–orbit coupling. The free electrons' damping isn't calculated, but taken as 0.1 eV. The transitions between bands are smeared by 0.1 eV, and their lifetimes, which would smooth peaks and dips, are left out.", "A reflectance is a flat surface's at normal incidence, and the colour is that of its mirror reflection in daylight. They and ε are means over polarisations. The film is free-standing and has that mean ε, and the sunlight is AM1.5G. The sphere is far smaller than the wavelength, and a value for a range is a mean over photon energy.", "The lowest plasmon is taken as the first energy at which ε₁ rises through zero with an ε₂ under 2, or under 5 if that zero is sharp. The strongest peak of energy loss can lie far higher. Over 8 eV ε₁ often grazes zero, so the plasmon can be many eV wide, and another zero could have counted. Its energy hasn't been tested against measurement."], "structure": {"cell": {"a": 7.81, "c": 16.454}, "sites": [["Pd", "6c", 0, 0, 0.3239], ["Pd", "18f", 0.0026, 0.3482, 0.7308], ["Au", "3a", 0, 0, 0], ["Sn", "18f", 0.0081, 0.3217, 0.2294]], "relaxed_in": "r²SCAN", "starting_structure": "a calculated one from the Alexandria database"}, "values": {"unscreened_plasma_energy_of_free_electrons_eV": 5.44, "least_unscreened_plasma_energy_over_polarisations_eV": 5.17, "polarisation_of_plasmon_and_onset": "along c", "lowest_plasmon_eV": 12.0, "interband_onset_eV": null, "reflectance_percent": {"450 nm": 56, "550 nm": 58, "633 nm": 64, "650 nm": 66}, "permittivity_at_633_nm": {"ε1": -8.8, "ε2": 13}, "interband_ε2": {"0.5 eV": 62, "0.75 eV": 43, "1 eV": 42, "1.25 eV": 27, "1.5 eV": 16, "2 eV": 12, "3 eV": 8.5, "5 eV": 6.3}, "plasmonic_quality_−ε1/ε2_at_633_nm": 0.69, "colour_CIELAB": {"L*": 81, "a*": 2, "b*": 3, "C*": 4}, "sunlight_absorbed_by_an_opaque_piece_percent": 30, "daylight_through_a_10_nm_film_percent": 32, "width_of_hyperbolic_range_eV": 0.0, "absorption_of_a_small_sphere_in_water_um2_per_um3": {"400 to 700 nm": 23, "700 to 1350 nm": 3.8}, "mean_interband_ε2_from_800_to_2500_nm": 35}, "ground_state": {"method": "r²SCAN", "program": "dft", "energy_above_hull_meV_per_atom": 75, "magnetic_order": "none"}, "notes_on_the_results": {"notes": ["The free electrons' plasma energy is 5.44 eV (5.2 across c and 5.9 along c). The plasmon is given for light polarised along c, where the crystal conducts best. With the transitions between bands, the lowest plasmon lies at 12.00 eV, where that polarisation's ε₁ rises through zero and ε₂, with the free electrons' part, is 1.6.", "For light polarised along c, the ε₂ of the transitions between bands is already over 1 at 0.3 eV, the lowest energy that is looked at, so no onset is given. A clear window, in which it stays under 1 just above the plasmon, is looked for only where the plasmon lies under 5 eV.", "The absorption of a small sphere of it in water has no strong, clear peak between 0.5 and 5 eV, but rises to 64 μm² per μm³ by 5 eV. The sphere's plasmon needs ε₁ near −3.5 and a small ε₂.", "From 4.36 eV to 5.03 eV, ε₁ is negative for one polarisation and positive for another. But to count as hyperbolic it has to be larger in size than ε₂ in both, and no such range is 0.05 eV wide. Within that stretch it comes nearest at 4.88 eV, where ε is 0.28 + 6.5i across c and −0.33 + 5.3i along c."]}, "run_times": {"this_property": ["r²SCAN single point with independent-particle optics (15 atoms, 6×6×6 k-mesh, 250 bands, k·p interpolation between the k-points): 46 s on 16 vCPUs (AMD EPYC)."]}}